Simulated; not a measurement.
{"formula": "BaIrP", "space_group": "P2_13", "property": "surface energy and work function", "of": {"face": "(1 0 0)", "termination": "P, with Ba at 0.15 Å beneath it as cut"}, "method": {"name": "r²SCAN on a slab", "program": "dft", "known_error": "In our r²SCAN tests, work functions were 0.2 eV too low on average and up to 0.7 (37 faces of 16 crystals), and five elements' mean surface energies within 21% of measurement; compounds' are untested."}, "notes": ["The surface stress is rough: in our test on one face of a metal, it went from 0.8 to 1.9 N/m with the mesh and the thickness.", "The slab is bare and stoichiometric. A learned potential (PET-OMat) chose its cut and starting positions, from which r²SCAN relaxed it. A reconstruction may have been missed, and no other thickness was tried.", "The values leave out spin–orbit coupling.", "The remaining notes are on the crystal's structure and ground state.", "A real form can lie above another if it is made at high pressure or temperature. DFT can also misrank two forms, as r²SCAN puts rutile above anatase, and hcp Co above bcc."], "caution": "The crystal's structure or ground state is in some doubt; see the notes after the results.", "values": {"surface_energy_J_per_m2": 1.06, "work_function_eV": 2.85, "tensile_surface_stress_averaged_over_directions_N_per_m": 0.5, "outer_atoms_move_out_from_slab_middle_A": {"P": -0.13}}, "structure": {"cell": {"a": 6.501}, "sites": [["Ba", "4a", 0.1203, 0.1203, 0.1203], ["Ir", "4a", 0.8475, 0.8475, 0.8475], ["P", "4a", 0.4029, 0.4029, 0.4029]], "relaxed_in": "r²SCAN", "starting_structure": "a calculated one from the Materials Project", "slab": {"atoms": 24, "thickness_A": 13.0, "surface_cell": {"a": 6.5, "b": 6.5, "gamma": 90.0}}}, "ground_state": {"method": "r²SCAN", "program": "dft", "energy_above_hull_meV_per_atom": 19, "magnetic_order": "none"}, "notes_on_the_results": {"notes": ["The cut breaks 9.5 Ba–Ba (3.98 Å), 9.5 Ba–Ir (3.07 to 3.39 Å), 9.5 Ba–P (3.41 Å) and 4.7 Ir–P (2.33 Å) bonds per nm², besides 9.5 Ba–P (3.69 Å) contacts, for the two new faces together.", "Another cut of this face gives 1.03 J/m².", "The remaining notes are on the crystal's structure and ground state.", "The crystal lies 19 meV per atom above another structure of this formula, one built by analogy with a form of BaPdP, in space group Cmce."]}, "run_times": {"this_property": ["The learned potential PET-OMat, first guess at the structure, which DFT may not use (12 atoms): 11 s on 4 vCPUs (AMD EPYC).", "The learned potential PET-OMat, screening and relaxations of candidate slabs, 3 runs (at most 112 atoms): from 43 s (1 face) to 2.2 min (7 faces) on 16 vCPUs (AMD EPYC), summing to 4.1 min.", "r²SCAN relaxation in a fixed cell, 6 runs (cell with vacuum): from 43 s (36 atoms, 16 k-points, 6 steps) to 5.2 min (72 atoms, 12 k-points, 8 steps) on 16 vCPUs, summing to 12 min.", "r²SCAN single point, 9 runs: from 36 s (12 atoms, 810 k-points) to 3.9 min (72 atoms, 24 k-points, cell with vacuum) on 16 vCPUs, summing to 12 min.", "r²SCAN single point (12 atoms, 648 k-points): 2.7 min on 4 vCPUs (AMD EPYC).", "Together these used 7.7 vCPU-hours.", "These runs were for 6 cuts of its faces together."]}}